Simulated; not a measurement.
{"formula": "Cu2NiO4", "space_group": "C2/c", "property": "magnetic ordering temperature, exchange couplings and magnons", "method": {"name": "r²SCAN+U (U = 3 eV on Cu and 2.4 eV on Ni) fit to collinear orders' energies, with a classical Monte Carlo", "program": "The DFT code and UppASD 6.0.2", "known_error": "On oxides and fluorides with a U it was mostly too low, and came within a quarter of the measured ordering temperature for 7 of 9 in our first test but only 1 of 11 in a second, where it gave 0.1 to 2 times the measured one, and it was far too high for a ferromagnetic iodide."}, "notes": ["These values belong to the calculated collinear order, which may well not be the real one, and another order would have others.", "The couplings are from the energies of collinear orders, with the relaxed crystal held. 19 runs were made, in cells of up to 28 atoms. The k-meshes have 60 to 128 points.", "The model leaves out anisotropy, which can hold a collinear order against a small gain.", "The Curie–Weiss temperature is much rougher than an ordering temperature, and can have the wrong sign where couplings compete.", "A coupling's neighbours are the number of such pairs that an atom of its first site has, on average.", "With the same couplings, quantum spins S would have mean-field and Curie–Weiss temperatures (S + 1)/S times as large as these classical ones.", "With a U the couplings and magnons may still be too strong. Classical spins order too low, which can hide that in the temperature.", "The remaining notes are on the crystal's structure and ground state.", "In our tests on oxides of divalent Mn or Ni, the gap in r²SCAN with a U was mostly too narrow, by up to 1.8 eV.", "r²SCAN+U can choose the wrong magnetic order, or give one to a crystal that really has none."], "caution": "Some of these results are doubtful; see the notes after them.", "values": {"neel_temperature_K": null, "mean_field_temperature_K": null, "curie_weiss_temperature_K": -53, "model_keeps_the_order": false, "magnon_bandwidth_meV": null, "mean_spins_with_what_they_induce_μB": {"Ni": 2.0}, "chief_couplings": [{"pair": "Ni–Ni", "distance_Å": 3.07, "neighbours": 2, "spins": "opposed", "J_meV": -2.77}, {"pair": "Ni–Ni", "distance_Å": 4.2, "neighbours": 2, "spins": "half opposed", "J_meV": -2.26}, {"pair": "Ni–Ni", "distance_Å": 5.28, "neighbours": 2, "spins": "parallel", "J_meV": -0.57}, {"pair": "Ni–Ni", "distance_Å": 5.36, "neighbours": 2, "spins": "opposed", "J_meV": -0.96}, {"pair": "Ni–Ni", "distance_Å": 6.05, "neighbours": 4, "spins": "half opposed", "J_meV": 0.23}, {"pair": "Ni–Ni", "distance_Å": 6.06, "neighbours": 2, "spins": "parallel", "J_meV": 1.49}, {"pair": "Ni–Ni", "distance_Å": 6.16, "neighbours": 4, "spins": "half opposed", "J_meV": -0.83}, {"pair": "Ni–Ni", "distance_Å": 6.65, "neighbours": 2, "spins": "half opposed", "J_meV": -0.11}, {"pair": "Ni–Ni", "distance_Å": 7.34, "neighbours": 2, "spins": "opposed", "J_meV": -0.52}]}, "structure": {"cell": {"a": 7.344, "b": 9.612, "c": 5.283, "beta": 133.24}, "sites": [["Cu", "4a", 0, 0, 0], ["Cu", "4c", 0.25, 0.25, 0], ["Ni", "4e", 0, 0.4186, 0.25], ["O", "8f", 0.178, 0.1622, 0.6349], ["O", "8f", 0.1987, 0.4171, 0.7768]], "relaxed_in": "r²SCAN+U (U = 3 eV on Cu and 2.4 eV on Ni)", "starting_structure": "a calculated one from the Materials Project"}, "ground_state": {"method": "r²SCAN+U", "program": "dft", "energy_above_hull_meV_per_atom": 143, "magnetic_order": "antiferromagnetic"}, "notes_on_the_results": {"notes": ["Some of its fitted couplings may be false, so none of these values can be relied on.", "They are fitted to E = −Σ J e·e over pairs of unit vectors, so a positive J favours parallel spins. There are 9 couplings, out to 7.3 Å, which take in those of longer bonds. The fit has no separate term for 3 bonds within that reach. The fit misses the energies by 0.03 meV per spin, where those energies span 12 meV per spin.", "All of one atom's couplings add up to: Ni +10.3 meV. In such a sum each counts as positive where it favours this order. In the model, parallel spins lie 12 meV per spin above this order, with the structure held.", "Cooled in UppASD, the model ends in a spiral or canted state, 0.67 meV per spin below this order. That gain is 11.5% of the cooled state's energy. In that state the Ni–Ni pairs at 4.20 Å that are opposed in this order have a mean cosine of +0.05, and the Ni–Ni pairs at 6.16 Å that are parallel in this order have a mean cosine of −0.58.", "In a classical Monte Carlo (UppASD) the cooled state orders at 27 K, against 45 K in mean field. Since that state isn't the collinear order that was calculated, neither of its temperatures is given as a value.", "The fit has strong couplings of opposite signs at about 6.1 Å. They may stand in for a longer bond that it lacks, in which case its ordering temperature and magnons may be far off."]}, "run_times": {"this_property": ["r²SCAN+U single point, 17 runs (28 atoms, spin-polarised): from 18 s (60 k-points) to 54 s (80 k-points) on 16 vCPUs (AMD EPYC), summing to 7.9 min.", "r²SCAN+U single point, 2 runs (14 atoms, 128 k-points, spin-polarised): 25 to 33 s each on 4 vCPUs (AMD EPYC).", "UppASD, classical Heisenberg Monte Carlo temperature scan with the model's ground state (4 spins and 44 couplings per cell, supercells of some thousands of spins): 37 s on 16 vCPUs (AMD EPYC).", "Together these used 2.3 vCPU-hours."]}}